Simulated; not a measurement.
{"formula": "InGe2NbO8", "space_group": "I-4m2", "property": "large polarons", "method": {"name": "r²SCAN, by Fröhlich's model and Feynman's solution of it, from the band masses, the Born charges and the vibrations at Γ", "program": "dft", "known_error": "In our tests on six simple semiconductors and halides, the electrons' coupling lay within 20% of the value that follows from measurements in five (listed by Devreese, arXiv:cond-mat/0004497) and was half of it in CuCl (whose measured phonon we took from memory), and holes, edges of d or f bands and compounds of Pb, Bi or Po weren't tested."}, "notes": ["Spin–orbit coupling is left out. Where an edge is made of the levels of In, other than s levels, it can change that carrier's mass severalfold, and the other values change with the mass.", "Masses are in electron masses, at the polar phonons' energy from each band edge, and α is the Fröhlich coupling. The model leaves out short-range forces, which can trap a carrier whatever its α.", "Here k is in the reciprocal vectors of the cell that is given.", "The remaining notes are on the crystal's structure and ground state.", "In a wide-gap oxide of Ti, V, Nb, Ta, Mo or W, the gap in r²SCAN is typically 0 to 15% below the measured edge of absorption, by our tests."], "values": {"electron_frohlich_coupling": 3.04, "electron_polaron_binding_meV": 221, "electron_polaron_mass_m_e": 3.4, "hole_frohlich_coupling": null, "hole_polaron_binding_meV": null, "hole_polaron_mass_m_e": null, "mean_longitudinal_polar_phonon_meV": 70}, "structure": {"cell": {"a": 6.615, "c": 6.268}, "sites": [["In", "2a", 0, 0, 0], ["Ge", "2b", 0, 0, 0.5], ["Ge", "2c", 0, 0.5, 0.25], ["Nb", "2d", 0, 0.5, 0.75], ["O", "8i", 0.1987, 0, 0.3167], ["O", "8i", 0.3187, 0, 0.9527]], "relaxed_in": "r²SCAN", "starting_structure": "a calculated one from the Alexandria database"}, "ground_state": {"method": "r²SCAN", "program": "dft", "energy_above_hull_meV_per_atom": 97, "magnetic_order": "none"}, "notes_on_the_results": {"notes": ["ε∞ is 4.55 and ε₀ is 16.5, and 1/ε∞ − 1/ε₀, as a mean over directions, is 0.159. The longitudinal polar modes that screen most lie between 45 and 109 meV.", "Electrons, at the zone-boundary point k = (0.5, 0.5, 0): the conductivity mass is 1.7, and α uses ⟨√m⟩² = 1.8. Summed over the polar modes, α is 3.04, and with a mean phonon of 70 meV the length √(ħ/2mω) is 5.6 Å. The polaron is bound by 221 meV, and its mass is 3.4. By direction and band, the masses run from about 1.0 to 3.4 or more, so one mass stands for them only roughly. So heavy a carrier, with so short a length, may really be a small polaron, which this model doesn't describe.", "Holes, at a point near k = (0, 0, 0.2): the conductivity mass is 3.4, and α uses ⟨√m⟩² = 3.8. Summed over the polar modes, α is 4.37, and with a mean phonon of 70 meV the length √(ħ/2mω) is 3.8 Å. The polaron is bound by 325 meV, and its mass is 12. With the band's anisotropy, the coupling is taken to add to the polaron's mass as α = 4.83 would in a round band. By direction and band, the masses run from about 2.6 to 8.4 or more, so one mass stands for them only roughly. So heavy a carrier, with so short a length, may really be a small polaron, which this model doesn't describe. None of these numbers for the holes counts as a value, since in r²SCAN another valley at the zone-boundary point k = (0.5, 0, 0.5), or a flat stretch of the band, lies within 0.05 eV of their edge, and the model leaves that out."]}, "run_times": {"this_property": ["r²SCAN DFPT Γ-point phonons, permittivity and Born charges with their ground state (12 atoms, 4×4×4 k-mesh, further k-points of its own for the field's response): 20 s on 16 vCPUs (Intel Xeon).", "r²SCAN single point with band energies, 5 runs (12 atoms, 4×4×4 k-mesh): from 6 s (bands at 10 k-points) to 20 s (bands at 29 k-points) on 4 vCPUs (Intel Xeon), summing to 66 s.", "Together these used 9.7 vCPU-minutes."]}}